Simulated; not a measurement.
{"formula": "Cd(BF4)F", "space_group": "C2/c", "property": "band gap", "method": {"name": "HSE06, without phonons or spin–orbit coupling, but for the values that name the coupling", "program": "dft"}, "values": {"band_gap_eV": 6.67, "gap_type": "direct", "valence_top_at": "Γ", "conduction_bottom_at": "Γ", "least_direct_gap_eV": 6.67, "band_gap_with_spin_orbit_eV": 6.66}, "structure": {"cell": {"a": 7.99, "b": 7.319, "c": 7.918, "beta": 120.42}, "sites": [["Cd", "4a", 0, 0, 0], ["B", "4e", 0, 0.4082, 0.25], ["F", "4e", 0, 0.9098, 0.25], ["F", "8f", 0.0219, 0.2977, 0.4053], ["F", "8f", 0.1642, 0.4815, 0.8158]], "relaxed_in": "r²SCAN", "starting_structure": "a calculated one from the Alexandria database"}, "ground_state": {"method": "r²SCAN", "program": "dft", "energy_above_hull_meV_per_atom": 47, "band_gap_eV": 5.27, "magnetic_order": "none"}, "notes_on_the_results": {"notes": ["The gap with spin–orbit coupling is HSE06's, less the 0.01 eV that the coupling takes from the gap in r²SCAN on this structure."], "on_the_method": {"known_error": "In our tests on 19 halides to which it gave over 6 eV, HSE06 was 2 eV narrower than the measured gap on average."}}, "run_times": {"this_property": ["HSE06 single point with band energies (14 atoms, 32 k-points, bands at 2 k-points): 13 s on 16 vCPUs (AMD EPYC).", "r²SCAN+SOC single point with band energies (14 atoms, 63 k-points, with a search for the band edges over many further k-points): 13 s on 16 vCPUs (AMD EPYC).", "Together these used 6.9 vCPU-minutes.", "Of these, the runs added for a study of the band edges with spin–orbit coupling (methods run: r²SCAN+SOC) used 3.5 vCPU-minutes.", "A calculation may also rest on runs that weren't added for it."]}}